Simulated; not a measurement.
{"formula": "CaRh2Al9", "space_group": "I4_1/amd", "property": "plasma frequency and Fermi velocity", "method": {"name": "r²SCAN", "program": "The DFT code and BoltzTraP2 26.3.1", "known_error": "In our tests on 28 metals, its plasma frequencies missed the measured ones by 13% in the median and were mostly too high, most of all in the magnets Fe and FeSn, at 1.7 and 2.6 times the measured."}, "notes": ["BoltzTraP2 interpolated the bands from 943 irreducible k-points. The sums over the Fermi surface are at 300 K, without spin–orbit coupling. The plasma frequency is Drude's, unscreened. All electrons are taken to have one mean free path λ, which isn't calculated. Correlations that make electrons heavier are left out."], "values": {"plasma_frequency_eV": 2.69, "rms_fermi_velocity_1e5_m_per_s": 3.64, "resistivity_times_mean_free_path_1e-16_ohm_m2": 27.1, "lowest_plasma_frequency_eV": 2.2, "highest_plasma_frequency_eV": 3.45, "resistivity_times_mean_free_path_along_best_axis_1e-16_ohm_m2": 17.4, "resistivity_times_mean_free_path_along_worst_axis_1e-16_ohm_m2": 37.5}, "structure": {"origin_choice": 2, "cell": {"a": 10.76, "c": 6.849}, "sites": [["Ca", "4a", 0, 0.75, 0.125], ["Rh", "8d", 0, 0, 0.5], ["Al", "4b", 0, 0.25, 0.375], ["Al", "32i", 0.1226, 0.0502, 0.1854]], "relaxed_in": "r²SCAN", "starting_structure": "a calculated one from the Alexandria database"}, "ground_state": {"method": "r²SCAN", "program": "dft", "energy_above_hull_meV_per_atom": 43, "magnetic_order": "none"}, "notes_on_the_results": {"notes": ["The plasma frequency is 2.20 eV in the ab plane and 3.45 along c, with a root mean square of 2.69. On their own k-mesh, these sums have 0.34 states per eV and atom at the Fermi level.", "The resistivity times λ is 37.5 × 10⁻¹⁶ Ω m² in the ab plane and 17.4 along c, with a harmonic mean of 27.1."]}, "run_times": {"this_property": ["r²SCAN single point with band energies, 9 runs (24 atoms, 108 k-points): from 9 s (bands at 29 k-points) to 61 s (bands at 943 k-points) on 16 vCPUs (AMD EPYC), summing to 4.2 min.", "BoltzTraP2, band interpolation and Boltzmann transport, 5 runs (24 atoms, 7 bands): from 3 s (29 irreducible k-points) to 8 s (943 irreducible k-points) on 4 vCPUs (AMD EPYC), summing to 20 s.", "Together these used 69 vCPU-minutes."]}}